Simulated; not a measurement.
{"formula": "BaSe3", "space_group": "P-42_1m", "property": "point defect", "of": {"defect": "F on Se's site", "site": ["Se", "4e", 0.1917, 0.6917, 0.4848]}, "method": {"name": "r²SCAN+rVV10 supercell at one k-point, searched from several starting structures in PBEsol, corrected for its size, and set against HSE06's band edges", "program": "VASP 6.6.1, with our DFT code for the band edges and the permittivity, and pydefect 0.10.1 for the correction", "known_error": "Twenty donors' levels were 0.15 eV from measured ones on average, but the seven deeper than 0.1 eV were 0.4 off and the worst 1.4, and localised holes were up to 0.8 eV too deep; formation energies were 0.5 eV off for Schottky and Frenkel pairs, nearly all in halides, and a like calculation of neutral oxygen vacancies was 0.8 eV off."}, "notes": ["Charges from +1 to −1 were calculated, in a supercell of 48 atoms whose images lie 10.3 Å apart. There, at one mean-value k-point, away from Γ, VASP relaxed eleven defect structures with PBEsol, and then, with r²SCAN+rVV10, the best at each charge that the defect held. A relaxation stops, often at its first step in the second functional, once it is predicted to gain under 4 meV more in the first or 8 meV in the second, and that gain is counted. One that runs out of steps may have up to 50 meV left. The size correction (after Kumagai and Oba) uses a static permittivity of 12.3 to 13.9 by axis. Of two sites it is on the one that is lowest at a charge of +1, by 1.04 eV in PBEsol. Its other charges were started only there, and on another site its levels may differ.", "F₂ is taken as no richer than at 1000 K and 1 bar, and all else is at 0 K.", "The remaining notes are on the crystal's structure and ground state.", "The gap in r²SCAN+rVV10 is typically 20 to 30% too narrow, by our tests."], "caution": "Some of these results are doubtful; see the notes after them.", "structure": {"cell": {"a": 7.297, "c": 4.233}, "sites": [["Ba", "2a", 0, 0, 0], ["Se", "2c", 0, 0.5, 0.1713], ["Se", "4e", 0.1917, 0.6917, 0.4848]], "relaxed_in": "r²SCAN+rVV10", "starting_structure": "a measured one from the Crystallography Open Database"}, "values": {"host_band_gap_eV": 1.91, "stable_charges": [1, 0, -1], "transition_levels": [{"charges": "+1/0", "above_valence_band_eV": null, "below_conduction_band_eV": null}, {"charges": "0/-1", "above_valence_band_eV": 0.72, "below_conduction_band_eV": 1.19, "kind": "hole localised at the defect"}], "formation_energy_with_fermi_level_at_valence_band_top_eV": {"+1": 1.12, "0": 1.56, "-1": 2.28}, "formation_energy_with_fermi_level_in_mid_gap_eV": 1.33, "growth_for_these_energies": {"favours_the_defect": "most", "chemical_potentials_from_elements_at_0_K_eV": {"F": -3.8, "Se": 0.0}, "in_equilibrium_with": ["elemental Se", "solid BaF₂ from the Materials Project"]}, "unpaired_electrons": {"+1": 0, "0": 1, "-1": 0}, "capture_of_a_carrier": {"charge_before": 0, "captures": "electron", "zero_phonon_line_eV": 1.19, "relaxation_energy_eV": 0.34, "mean_phonon_energy_meV": 19, "huang_rhys_factor": 18.3, "classical_barrier_to_nonradiative_capture_eV": 0.53, "emission_peak_if_radiative_eV": 0.85, "emission_width_at_300_K_eV": 0.32}}, "ground_state": {"method": "r²SCAN+rVV10", "program": "our DFT code", "energy_above_hull_meV_per_atom": 0, "magnetic_order": "none"}, "notes_on_the_results": {"notes": ["Aligned by the mean electrostatic potential, HSE06's valence-band top lies 0.35 eV below r²SCAN+rVV10's, and its conduction-band bottom 0.29 eV above r²SCAN+rVV10's, whose gap is 1.28 eV with the supercell's settings. Unless it is said below, a deep level stays put while those edges move, so its depth changes by that edge's shift.", "The level (+1/0) isn't settled, since if the localised hole comes out too deep, it comes out too near the valence band. The crossing (+1/−1) doesn't depend on that, and lies 0.58 eV above the valence-band top. At the level (0/−1) the hole is localised on a bonded pair of Se that were 2.41 Å apart. Its energy is taken from the orbital that it empties, in the distorted cell with that orbital filled, since r²SCAN would spread it out, and moves with the valence-band top from r²SCAN to HSE06.", "At a charge of +1, it has 1 Se at 2.58 Å and 2 Ba at 2.64 Å, where Se had 1 Se at 2.38 Å, and lies 0.9 Å off the site, and one Se atom has moved 0.7 Å away from the defect's site. At a charge of −1, it has 2 Ba at 2.53 Å and 1 Se at 2.78 Å, where Se had 1 Se at 2.38 Å (of which 1 Se is now 3.38 Å away), and lies 1.2 Å off the site. At a charge of 0 the defect has the localised hole. It is shared by two Se that were already bonded, and hold 47% and 20% of its orbital. Their bond shortens from 2.41 to 2.32 Å. The first Se's 4 bonds to Ba, of 3.50 to 3.60 Å, lengthen by between 0.07 and 0.17 Å.", "At a charge of 0 the defect can capture an electron from the conduction-band bottom, which frees 1.19 eV. The atoms then move, by 4.8 amu^½ Å in mass-weighted distance, and give 0.34 eV to phonons, so the emission peaks at 0.85 eV. Of that relaxation, 0.12 eV is the correction for the cell's size, mostly for the ions' polarisation beyond it. The motion and its forces are only those within the cell. By the forces that set off that motion, the phonons' mean energy is 19 meV, and so the Huang–Rhys factor is 18. That makes the band 0.19 eV wide at half its height in the cold, and 0.32 eV at 300 K. The two states' parabolas cross 0.53 eV up, which is the classical barrier to capture without light. Any error in HSE06's gap passes into these energies. Stiff modes rule the phonons' mean energy, so the Huang–Rhys factor is a lower bound. In our tests in GaN, this method's emission peaks were 0.15 to 0.9 eV too low.", "These numbers aren't settled, and are only for information. Counted from the valence-band top, the runs put the level (+1/0) at 0.44 eV.", "The charge 0 is stable by only 0.14 eV, which is within this method's error, so it may not be stable at all. Only the nearest neighbours are listed, so longer bonds may be left out.", "The remaining notes are on the crystal's structure and ground state.", "Learned potentials relaxed some other structures of this formula and put them higher, and DFT didn't calculate them, so one may still be lower."]}, "run_times": {"this_property": ["Our DFT code, r²SCAN single point, 2 runs (8 atoms): 6 s (48 k-points) and 14 s (160 k-points) on 4 vCPUs (Intel Xeon 6975P-C).", "Our DFT code, r²SCAN single point with band energies, 5 runs (8 atoms): from 6 s (48 k-points, bands at 6 k-points) to 34 s (48 k-points, bands at 47 k-points) on 4 vCPUs, summing to 68 s.", "Our DFT code, HSE06 single point with band energies (8 atoms, 64 k-points, bands at 1 k-point): 53 s on 16 vCPUs (AMD EPYC).", "Our DFT code, r²SCAN DFPT Γ-point phonons, permittivity and Born charges with their ground state (8 atoms, 90 k-points, further k-points of its own for the field's response): 52 s on 16 vCPUs (AMD EPYC).", "pydefect, finite-size charge corrections, 24 runs: 2 to 3 s each on 4 vCPUs, summing to 52 s.", "Its runs, timed or not, include those on the perfect crystal, and any on an element, but not those behind its hull of competing phases."]}}